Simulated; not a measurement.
{"formula": "La6MgIn5", "space_group": "Cmmm", "property": "electric field gradients and quadrupole couplings", "method": {"name": "r²SCAN", "program": "dft", "known_error": "In our tests on 74 crystals, 83 quadrupole couplings of various elements lay typically 10% from the measured ones, and within 25% four times in five, though small ones can be far off."}, "notes": ["The gradients are for atoms at rest. Vzz is the tensor's principal value of largest size. A coupling is the size of eQVzz/h, for the isotope's tabulated quadrupole moment Q (Stone, IAEA, INDC(NDS)-0833, 2021). A site's number counts its element's sites in the structure's order.", "Spin–orbit coupling is left out, which can move the gradients at and beside In. In our tests it moved some heavy elements' by next to nothing, and Bi's in Bi₂Se₃ by over half."], "caution": "Some of these results are doubtful; see the notes after them.", "structure": {"cell": {"a": 5.602, "b": 16.877, "c": 7.902}, "sites": [["La", "4k", 0, 0, 0.2546], ["La", "8n", 0, 0.3307, 0.2488], ["Mg", "2b", 0.5, 0, 0], ["In", "2c", 0.5, 0, 0.5], ["In", "4i", 0, 0.1592, 0], ["In", "4j", 0, 0.1661, 0.5]], "relaxed_in": "r²SCAN", "starting_structure": "a calculated one from the Alexandria database"}, "values": {"sites": {"La1": {"Vzz_1e21_V_per_m2": 1.92, "asymmetry": 0.88, "isotope": "139La", "quadrupole_coupling_size_MHz": 9.55, "highest_NQR_line_MHz": 1.88}, "La2": {"Vzz_1e21_V_per_m2": -1.08, "asymmetry": 0.85, "isotope": "139La", "quadrupole_coupling_size_MHz": 5.36, "highest_NQR_line_MHz": 1.06}, "Mg": {"Vzz_1e21_V_per_m2": -0.15, "asymmetry": 0.42, "isotope": "25Mg", "quadrupole_coupling_size_MHz": 0.732, "highest_NQR_line_MHz": 0.213}, "In1": {"Vzz_1e21_V_per_m2": -4.12, "asymmetry": 0.48, "Vzz_axis": "along c", "isotope": "115In", "quadrupole_coupling_size_MHz": 76.9, "highest_NQR_line_MHz": 12.6}, "In2": {"Vzz_1e21_V_per_m2": 4.35, "asymmetry": 0.14, "Vzz_axis": "along c", "isotope": "115In", "quadrupole_coupling_size_MHz": 81.3, "highest_NQR_line_MHz": 13.5}, "In3": {"Vzz_1e21_V_per_m2": -1.18, "asymmetry": 0.81, "Vzz_axis": "along c", "isotope": "115In", "quadrupole_coupling_size_MHz": 22.0, "highest_NQR_line_MHz": 3.46}}}, "ground_state": {"method": "r²SCAN", "program": "dft", "energy_above_hull_meV_per_atom": 26, "magnetic_order": "none"}, "notes_on_the_results": {"notes": ["At In3, a coarser mesh of k-points changes the gradient by 7%.", "By Löwdin's projections, In1's p orbital along the axis of Vzz holds 0.89 electrons, and the two across it 0.71 each on average; In2's p orbital along the axis of Vzz holds 0.71 electrons, and the two across it 0.83 each on average; In3's p orbital along the axis of Vzz holds 0.73 electrons, and the two across it 0.72 each on average. These counts move charge from anions to cations, so they compare only between sites with like neighbours, and to about 0.03 electron. In our tests an imbalance of under 0.2 electron followed the gradient poorly.", "At La1, La2 and Mg, a coarser mesh of k-points may change the gradient by up to a quarter, or by 0.04 × 10²¹ V/m² where it is small.", "Where the asymmetry is near 1, Vzz's sign and axis say little."]}, "run_times": {"this_property": ["r²SCAN single point with electric field gradients, 2 runs (12 atoms): 7 s (300 k-points) and 18 s (540 k-points) on 16 vCPUs (AMD EPYC).", "r²SCAN single point (12 atoms, 300 k-points): 19 s on 16 vCPUs (AMD EPYC).", "Together these used 12 vCPU-minutes."]}}